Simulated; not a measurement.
{"formula": "Zr3NiIrAuZn3", "space_group": "P-6", "property": "Mössbauer parameters", "of": {"nucleus": "197Au"}, "method": {"name": "r²SCAN", "program": "dft", "known_error": "Those of linear gold(I) were 11 to 38% too small, and those of square-planar gold(III) up to 1.9 mm/s off, most of all where the measured one is near zero."}, "notes": ["Spin–orbit coupling is left out, which can move the gradients at and beside Ir and Au. In our tests it moved some heavy elements' by next to nothing, and Bi's in Bi₂Se₃ by over half.", "The line was fitted to shifts from −1.47 to +2.45 mm/s, so one outside that range may be further off."], "structure": {"cell": {"a": 7.164, "c": 3.417}, "sites": [["Zr", "3j", 0.074, 0.3333, 0], ["Ni", "1b", 0, 0, 0.5], ["Ir", "1d", "1/3", "2/3", 0.5], ["Au", "1e", "2/3", "1/3", 0], ["Zn", "3k", 0.3856, 0.3229, 0.5]], "relaxed_in": "r²SCAN", "starting_structure": "a calculated one from the Open Quantum Materials Database"}, "values": {"sites": {"Au": {"isomer_shift_mm_per_s": null, "quadrupole_splitting_mm_per_s": 2.02, "Vzz_1e21_V_per_m2": 19.0, "asymmetry": 0, "Vzz_axis": "along c"}}}, "ground_state": {"method": "r²SCAN", "program": "dft", "energy_above_hull_meV_per_atom": 3, "magnetic_order": "none"}, "notes_on_the_results": {"notes": ["The parameters are for atoms at rest. Velocities are for the γ ray of 77.3 keV. The splitting has the sign of eQVzz, for the ground level's tabulated quadrupole moment Q of +547 mb (Stone, IAEA, INDC(NDS)-0833, 2021).", "At Au the isomer shift comes out as +5.16 mm/s.", "By Löwdin's projections in the DFT code, Au's d orbitals hold 9.66 electrons, and dxy + dx²−y² − (dxz + dyz)/2 − dz² is −0.06, with z along the axis of Vzz. These counts move charge from anions to cations, so they compare only between sites with like neighbours, and to about 0.03 electron. A positive imbalance makes Vzz more positive, but uneven p orbitals, which aren't counted, often outweigh it.", "The isomer shift is against a source in Pt, from the density at the nucleus by a straight line that is fitted to the measured shifts of 12 sites. It misses those by nearly a fifth of their range, so the shift isn't given as a value."]}, "run_times": {"this_property": ["r²SCAN single point with electric field gradients (9 atoms, 3,456 k-points): 4.8 min on 4 vCPUs (Intel Xeon).", "r²SCAN single point with electric field gradients on a coarser k-mesh as a check (9 atoms, 1,425 k-points): 62 s on 4 vCPUs (Intel Xeon).", "r²SCAN single point (9 atoms, 735 k-points): 49 s on 4 vCPUs (AMD EPYC).", "Together these used 26 vCPU-minutes."]}}